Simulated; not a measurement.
{"formula": "ZrNi2", "space_group": "Fd-3m", "property": "optical response and colour of a metal", "method": {"name": "r²SCAN", "program": "dft", "known_error": "In our tests on 21 metals, its reflectance near 633 nm missed the measured one by 4 percentage points in the median, but by 19 to 28 in copper, TiN and AuAl₂, and in an earlier test by 38 in VN."}, "notes": ["The spectrum is that of independent particles, without local fields or spin–orbit coupling. The free electrons' damping isn't calculated, but taken as 0.1 eV. The transitions between bands are smeared by 0.1 eV, and their lifetimes, which would smooth peaks and dips, are left out.", "A reflectance is a flat surface's at normal incidence, and the colour is that of its mirror reflection in daylight. They and ε are means over polarisations. The film is free-standing and has that mean ε, and the sunlight is AM1.5G. The sphere is far smaller than the wavelength, and a value for a range is a mean over photon energy. The dip is the lowest clear local minimum from 390 to 750 nm, and its place is only rough.", "The lowest plasmon is taken as the first energy at which ε₁ rises through zero with an ε₂ under 2, or under 5 if that zero is sharp. The strongest peak of energy loss can lie far higher. Over 8 eV ε₁ often grazes zero, so the plasmon can be many eV wide, and another zero could have counted. Its energy hasn't been tested against measurement.", "The remaining notes are on the crystal's structure and ground state.", "A real form can lie above another if it is made at high pressure or temperature. DFT can also misrank two forms, as r²SCAN puts rutile above anatase, and hcp Co above bcc."], "values": {"unscreened_plasma_energy_of_free_electrons_eV": 3.46, "lowest_plasmon_eV": 8.5, "interband_onset_eV": null, "reflectance_percent": {"450 nm": 52, "550 nm": 63, "633 nm": 68, "650 nm": 69}, "permittivity_at_633_nm": {"ε1": -13, "ε2": 26}, "dip_in_reflectance": {"wavelength_nm": 470, "reflectance_percent": 51}, "interband_ε2": {"0.5 eV": 67, "0.75 eV": 57, "1 eV": 48, "1.25 eV": 58, "1.5 eV": 53, "2 eV": 25, "3 eV": 20, "5 eV": 7.2}, "plasmonic_quality_−ε1/ε2_at_633_nm": 0.5, "colour_CIELAB": {"L*": 83, "a*": 2, "b*": 9, "C*": 9}, "sunlight_absorbed_by_an_opaque_piece_percent": 35, "daylight_through_a_10_nm_film_percent": 21, "absorption_of_a_small_sphere_in_water_um2_per_um3": {"400 to 700 nm": 13, "700 to 1350 nm": 2.7}, "mean_interband_ε2_from_800_to_2500_nm": 56}, "structure": {"origin_choice": 2, "cell": {"a": 6.913}, "sites": [["Zr", "8a", 0.125, 0.125, 0.125], ["Ni", "16d", 0.5, 0.5, 0.5]], "relaxed_in": "r²SCAN", "starting_structure": "a calculated one from the Materials Project"}, "ground_state": {"method": "r²SCAN", "program": "dft", "energy_above_hull_meV_per_atom": 56, "magnetic_order": "none"}, "notes_on_the_results": {"notes": ["The mean ε₁ first rises through zero at 0.57 eV, but with an ε₂ of 72 that is too damped to count as a plasmon. The lowest zero that is sharp, or has little loss, is the plasmon at 8.50 eV.", "Up to 8 eV, the mean ε₂ of the transitions between bands has local peaks of 20 at 3.0 eV and 13 at 4.2 eV. It is already over 1 at 0.3 eV, the lowest energy that is looked at, so no onset is given. A clear window, in which it stays under 1 just above the plasmon, is looked for only where the plasmon lies under 5 eV.", "Between 0.5 and 5 eV, a small sphere of it in water absorbs with its most prominent peak at 3.84 eV, where its cross-section for each volume is 44 μm² per μm³ and ε is −3.7 + 9.3i. By 5 eV that cross-section has risen further, to 75. The sphere's plasmon needs ε₁ near −3.5 and a small ε₂.", "The remaining notes are on the crystal's structure and ground state.", "Another structure of this formula, one from Alexandria in space group Cmcm, lies 40 meV per atom below the crystal."]}, "run_times": {"this_property": ["r²SCAN single point with independent-particle optics (6 atoms, 9×9×9 k-mesh, 57 empty bands): 1.7 min on 4 vCPUs (AMD EPYC)."]}}